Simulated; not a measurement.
{"formula": "MgMnScS4", "space_group": "C2/c", "property": "relaxed structure and formation energy", "method": {"name": "r²SCAN", "program": "dft", "known_error": "On compounds other than oxides and halides in our tests, it missed measured formation enthalpies by 0.06 eV per atom and volumes by 1.6% on average. Its competing phases and elements may have used one too. Put on one zero, their energies agreed within 0.13 meV per atom in nine of ten, but about one magnetic run in fifty ended in another state."}, "notes": ["A learned potential took the relaxation's first steps, and DFT finished it. No distortion of lower symmetry was looked for, except any that an order of spins or orbitals brings, so the crystal may be unstable against one.", "The hull is built from a list of measured and predicted phases of these elements, in the same method. Most of those were relaxed by a learned potential and then loosely by DFT, which in a few left the potential's cell as it was.", "In our tests the cohesive energies of 22 transition metals missed by 0.4 eV per atom on average, and a compound carries its elements' errors in proportion.", "A label such as S1 counts that element's sites, in the structure's order.", "r²SCAN can choose the wrong magnetic order, or give one to a crystal that really has none."], "caution": "Some of these results are doubtful; see the notes after them.", "structure": {"cell": {"a": 10.226, "b": 10.247, "c": 7.491, "beta": 132.66}, "sites": [["Mg", "4e", 0, 0.3814, 0.25], ["Mn", "4c", 0.25, 0.25, 0], ["Sc", "4a", 0, 0, 0], ["S", "8f", 0.0131, 0.2482, 0.9916], ["S", "8f", 0.2349, 0.0164, 0.9706]], "relaxed_in": "r²SCAN", "before_relaxation": {"source": "a calculated one from the Materials Project", "space_group": "Imma", "cell": {"a": 7.467, "b": 7.513, "c": 10.362}, "sites": [["Mg", "4e", 0, 0.25, 0.6249], ["Mn", "4c", 0.25, 0.25, 0.25], ["Sc", "4a", 0, 0, 0], ["S", "8h", 0, 0.027, 0.2477], ["S", "8i", 0.2365, 0.25, 0.0158]]}}, "values": {"formation_energy_eV_per_atom": -1.55, "energy_above_hull_meV_per_atom": 48, "cohesive_energy_eV_per_atom": 4.52, "band_gap_eV": 0.54, "gap_is_direct": false, "least_direct_gap_eV": 0.6, "density_g_per_cm3": 2.9, "volume_Å3_per_atom": 20.62, "magnetic_order": "antiferromagnetic", "kind_of_order_is_decided_in_this_method": true, "net_moment_μB_per_formula_unit": 0.0, "dimensions_of_bonding": 3, "is_polar": false, "nearest_neighbours_Å": {"Mn–S": 2.38, "Mg–S": 2.44, "Sc–S": 2.55}, "neighbours": {"Mg": "4 S at 2.44 Å [MgS₄ tetrahedron, angles 105 to 112°]", "Mn": "6 S (2 at 2.38, 2 at 2.40 and 2 at 2.72 Å) [MnS₆ octahedron, uneven bonds, angles 85 to 95°]", "Sc": "6 S (2 at 2.55, 2 at 2.56 and 2 at 2.60 Å) [ScS₆ octahedron, angles 82 to 98°]", "S1": "2 Mn at 2.38 and 2.72 Å, 1 Mg at 2.44 Å and 1 Sc at 2.55 Å", "S2": "1 Mn at 2.40 Å, 1 Mg at 2.44 Å and 2 Sc at 2.56 and 2.60 Å"}, "shortest_distances_of_other_pairs_Å": {"Mn–Sc": 3.62, "Sc–Sc": 3.75, "Mn–Mn": 3.77}, "lowest_mixture_of_other_formulas": [{"formula": "MgSc2S4", "space_group": "Fd-3m", "share_of_atoms": 0.5, "formation_energy_eV_per_atom": -2.062, "structure_is_from": "the Materials Project"}, {"formula": "MnS2", "space_group": "P-3m1", "share_of_atoms": 0.214, "formation_energy_eV_per_atom": -0.782, "structure_is_by_analogy": true}, {"formula": "MgS", "space_group": "Fm-3m", "share_of_atoms": 0.143, "formation_energy_eV_per_atom": -1.677, "structure_is_from": "the Materials Project"}, {"formula": "MnS", "space_group": "F-43m", "share_of_atoms": 0.143, "formation_energy_eV_per_atom": -1.12, "structure_is_from": "the Materials Project"}], "energy_above_that_mixture_meV_per_atom": 48}, "notes_on_the_results": {"notes": ["The crystal's relaxation began in space group Imma with 14 atoms in the primitive cell, and didn't keep that symmetry.", "Through its 4 S, Mg shares corners with 6 Mn and 6 Sc. Through its 6 S, Mn shares edges with 2 Mn and 4 Sc, and corners with 6 Mg. Through its 6 S, Sc shares edges with 4 Mn and 2 Sc, and corners with 6 Mg.", "The formation energy is relative to hcp Mg, antiferromagnetic δ-Mn (lower in r²SCAN than its usual form), hcp Sc (ferromagnetic in r²SCAN, unlike the real metal; the moments lower that metal by about 40 meV per Sc atom) and orthorhombic S₈.", "The MnS in the mixture lies 45 meV per atom below its usual form, which is in space group Fm-3m (COD 9008675).", "Another structure of this formula, one from the Materials Project in space group Imma, lies 5 meV per atom above the crystal, which counts as a tie, and has nearly the same volume.", "Against the structure on which the magnetic orders were first compared, the lowest one's relaxation strains the crystal by up to 4.0% and shifts atoms by up to 0.11 Å.", "The band gap is indirect, from a point near k = (0.23, 0.09, −0.1) to a point near k = (1, 0.03, −0.27). The least direct gap lies at a point near k = (0.95, 0.04, −0.24). Here k is in the reciprocal axes of the conventional cell.", "Without a U, the gap in r²SCAN of a compound with moments on an open d shell can be several times too narrow."]}, "run_times": {"relaxation_and_ground_state": ["The learned potential PET-OMat, first guess at the structure, which DFT may not use (14 atoms): 13 s on 4 vCPUs (AMD EPYC).", "r²SCAN single point (14 atoms, 45 k-points, spin-polarised): 17 s on 4 vCPUs (AMD EPYC).", "r²SCAN single point, 22 runs (spin-polarised): from 10 s (14 atoms, 192 k-points, light settings) to 2.1 min (56 atoms, 96 k-points) on 16 vCPUs, summing to 13 min.", "r²SCAN relaxation, 6 runs (spin-polarised): from 20 s (14 atoms, 5×5×5 k-mesh, 5 steps) to 1.7 min (28 atoms, 72 k-points, 5 steps) on 16 vCPUs (AMD EPYC), summing to 6.7 min.", "r²SCAN single point with band energies, 3 runs (14 atoms, 5×5×5 k-mesh, spin-polarised): from 36 s (bands at 60 k-points) to 68 s (bands at 246 k-points) on 16 vCPUs (AMD EPYC), summing to 2.5 min.", "Together these used 5.9 vCPU-hours."]}}